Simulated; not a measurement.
{"step": "HCOOH* → HCO* + OH*", "covered_by": "(EtCp)*, 3 in the cell, or 1.7 a nm²", "abbreviations": {"EtCp": "ethylcyclopentadienyl, C7H9"}, "face": "Rh(211)", "about": "Part of a network of reactions for the thermal atomic layer deposition of Rh on itself. The slab was cut from the crystal at rev-vdW-DF2's lattice (a = 3.811 Å), and is 8.4 Å thick, with its lowest 50% of atoms held. It has (111) terraces three atoms wide, between (100) steps. In rev-vdW-DF2's tests of this slab with Cl, CO and an adatom, a finer k-mesh than the energies' moved an energy of adsorption by up to 0.02 eV (1.3%), a wider cell (where the site was the same) by 0.006 eV (0.4%), and more held layers by 0.03 eV (1.7%), where the percentages are of those energies' mean size. The clean slab has no moment in rev-vdW-DF2, but r²SCAN+rVV10 has a magnetic state that is 2 meV an atom lower, which isn't used.", "method": "Plane-wave PAW DFT in our DFT code. rev-vdW-DF2 made the structures and vibrations, from starts that learned potentials proposed, and r²SCAN+rVV10, optB88-vdW and RPBE are single points on those structures. optB88-vdW is close kin to rev-vdW-DF2, so their agreement shows little. RPBE has no dispersion, so it binds large fragments too weakly, to the slab and to each other. A star marks what is adsorbed. Energies are electronic, with no zero-point energy unless they say so. PET-MAD ran with D3 dispersion. The slab is Rh120, with its lowest 60 atoms held, in a cell of 1.78 nm² by 25 Å, with a dipole correction. Its k-mesh is 2×2 shifted for structures and 2×2 shifted for energies, which are extrapolated from a Gaussian smearing of 0.2 eV. Each energy had a search for lower electronic states. rev-vdW-DF2's also tested for a magnet, and the other methods have spin only where it found one. In a bond or a structure the slab's atoms are marked (s) and the layer's (l), and z is from the slab's highest atom under the layer alone. Atoms count as bonded within 1.22 times the sum of their covalent radii plus 0.1 Å, and hollows of different stacking aren't told apart. Wavenumbers are with the slab held still, so by the reduced mass the stretch of a bond to one of its atoms is too low, by up to about half where that atom is much the lighter. The layer is held still too, so the stretch of a heavy atom's bond to one of its light atoms can be several times too low. The layer's copies are spectators, and whatever the equation names is added to them. Every structure has that same count, which stay whole on the slab but are arranged anew, and its energy is taken against the layer alone, as its own search arranged it, which needn't be the lowest way. What is added can squeeze the spectators into the rest of a small cell, which can cost more than on a wide face at this coverage. Only a metal atom that is added, bare or in a complex, may bond to spectators, and not if one of its ligands is their like. Any other bond to one counts as another species, and so as another step. Whether such a layer would form, or last at a process's temperature, isn't tested here. Each reactant and product is at its lowest found, in a cell of its own with the whole layer.", "the_layer_alone_in_rev-vdW-DF2": {"copies_by_their_bonds": {"C to 1 Rh (×5)": 3}}, "search": "The learned potential PET-MAD began 18 scans and 40 guesses with the bonds half made, tried tops in 64 further arrangements of the spectators, and refined the lowest. DFT tried 3 of its lowest paths, and a lower one may exist. Moves between sites, of the spectators too, are taken to be faster than the step.", "known_errors": ["Against 15 barriers of small molecules on Ru, Rh, Ir and NiAl, derived from measurements (three are those of functionals that match molecular beams, one of them RPBE), the mean absolute error was 0.41 eV (46% of the mean size) in rev-vdW-DF2, 0.50 (55%) in r²SCAN+rVV10, 0.35 (39%) in optB88-vdW and 0.16 (18%) in RPBE. On average rev-vdW-DF2 put the 7 from the gas 0.56 eV (77%) too low, the 5 splittings on the surface 0.29 eV (31%) too low and the 3 recombinations 0.28 eV (22%) too high. In rev-vdW-DF2, 29 differences between them of over 0.2 eV (0.87 on average) were 58% off, and 86% had the right sign. So rev-vdW-DF2 missed our pass mark (0.2 eV and 25%, with differences under 50% off and 85% right in sign). RPBE met it. Trends between faces are barely tested. No measured case had a halogen, a precursor or a large ligand, or was on Mo or a silicide.", "That check is of clean faces. Among spectators only two values were checked, water's binding among O on Ru and CO's barrier to burning among O on Rh (with 0.44 of a layer, against the measured 0.5), and the mean absolute error was 0.18 eV (20% of the mean size) in rev-vdW-DF2, 0.33 (37%) in r²SCAN+rVV10, 0.18 (21%) in optB88-vdW and 0.27 (30%) in RPBE. These are too few for a pass.", "A lower arrangement may exist. A fragment that is no step's reactant has seldom had such a start.", "Of 161 random states and tops on covered faces, a search twice as long from another seed found one lower by over 0.1 eV for 29 (18%), by 1.12 eV at most, and only a higher one for 25. It found one for 1 of the 2 that had none.", "In 14 random cases with no spin in the narrower cells, VASP's r²SCAN+rVV10 gave the saddles' heights over their two ends within 0.008 eV of this program's on average (1.0% of their mean size), and 0.04 eV at worst."], "outcome": "The top is a saddle that was converged on DFT's forces, with a negative curvature along its mode. DFT relaxations from its two sides gave the structures before and after it. Those could stop at 0.05 eV/Å, so either may be a shelf and no true minimum.", "top_above_the_reactants_eV": {"covered": {"rev-vdW-DF2": 0.58, "r²SCAN+rVV10": 0.55, "optB88-vdW": 0.56, "RPBE": 0.76, "range": "0.21 eV, 34% of their mean size (0.03 eV without RPBE)"}, "clean": {"rev-vdW-DF2": 0.65, "r²SCAN+rVV10": 0.61, "optB88-vdW": 0.64, "RPBE": 0.89}}, "top_above_the_free_molecule_eV": {"covered": {"rev-vdW-DF2": -0.41, "r²SCAN+rVV10": -0.64, "optB88-vdW": -0.49, "RPBE": 0.51, "range": "1.15 eV, 224% of their mean size (0.23 eV without RPBE)", "signs": "differ, but only by RPBE's"}, "clean": {"rev-vdW-DF2": -0.35, "r²SCAN+rVV10": -0.59, "optB88-vdW": -0.39, "RPBE": 0.51}}, "top_above_the_products_eV": {"covered": {"rev-vdW-DF2": 1.14, "r²SCAN+rVV10": 1.22, "optB88-vdW": 1.12, "RPBE": 1.3, "range": "0.18 eV, 15% of their mean size (0.10 eV without RPBE)"}, "clean": {"rev-vdW-DF2": 1.19, "r²SCAN+rVV10": 1.41, "optB88-vdW": 1.08, "RPBE": 0.95}}, "reaction_energy_eV": {"covered": {"rev-vdW-DF2": -0.55, "r²SCAN+rVV10": -0.67, "optB88-vdW": -0.56, "RPBE": -0.54, "range": "0.13 eV, 22% of their mean size (0.12 eV without RPBE)", "signs": "agree"}, "clean": {"rev-vdW-DF2": -0.54, "r²SCAN+rVV10": -0.8, "optB88-vdW": -0.45, "RPBE": -0.06}}, "rise_of_the_top_from_the_clean_face_eV": {"rev-vdW-DF2": -0.06, "r²SCAN+rVV10": -0.06, "optB88-vdW": -0.1, "RPBE": 0.0, "range": "0.10 eV, of values near zero (0.04 eV without RPBE)", "signs": "too near zero to tell"}, "rates": {"about": "By transition-state theory, at kT/h over the highest in free energy of the top and the two sides, with no tunnelling, diffusion or count of equivalent paths. Where two fragments meet, a constant is per site, and is to be multiplied by both coverages. The adsorbate's atoms vibrate harmonically on a rigid slab, with imaginary modes and those under 50 cm⁻¹ raised to that, which understates the entropy of what is loosely bound. They leave out the layer's own vibrations and the entropy of its arrangements.", "°C": [200, 300, 400], "forward": {"rev-vdW-DF2_zero_point_change_to_the_top_eV": -0.06, "rev-vdW-DF2_prefactor_over_the_top_at_300_°C_per_s": "6.2e+11", "log10_rate_constant_per_s": {"rev-vdW-DF2": [6.2, 7.2, 7.9], "r²SCAN+rVV10": [6.5, 7.5, 8.2], "optB88-vdW": [6.4, 7.4, 8.1], "RPBE": [4.3, 5.6, 6.6], "range": [2.2, 1.9, 1.6], "range_without_RPBE": [0.3, 0.3, 0.3]}}, "backward": {"rev-vdW-DF2_zero_point_change_to_the_top_eV": 0.01, "rev-vdW-DF2_prefactor_over_the_top_at_300_°C_per_s": "1.3e+12", "log10_rate_constant_per_s": {"rev-vdW-DF2": [-0.1, 2.0, 3.5], "r²SCAN+rVV10": [-1.0, 1.3, 2.9], "optB88-vdW": [0.1, 2.2, 3.6], "RPBE": [-1.8, 0.6, 2.3], "range": [1.9, 1.6, 1.3], "range_without_RPBE": [1.1, 0.9, 0.7]}}, "from_the_gas": {"about": "Of an ideal gas that is trapped at every collision, and then either leaves or takes this step, on 15 sites a nm². It assumes a free way to where the path begins, which may be a ready hole in the layer, so the real chance may be orders of magnitude lower.", "collisions_per_site_and_s_at_10_Pa": [12000.0, 11000.0, 10000.0], "log10_chance_per_collision_if_the_way_in_is_free": {"rev-vdW-DF2": [-0.3, -0.7, -1.1], "r²SCAN+rVV10": [0.0, 0.0, -0.1], "optB88-vdW": [0.0, -0.3, -0.6], "RPBE": [-9.8, -8.8, -8.1], "range": [9.8, 8.8, 8.0], "range_without_RPBE": [0.3, 0.7, 1.0]}}}, "in_rev-vdW-DF2": {"apart": {"HCOOH*": "O to 1 Rh", "HCO*": "C to 1 Rh; O to 1 Rh", "OH*": "O to 2 Rh"}, "along_the_path": {"before": {"eV_against_the_top_on_the_structures_mesh": -0.2, "parting_C2–O4_Å": 1.48, "bonded": "O to 1 Rh (×2); C to 1 Rh"}, "top": {"eV_against_the_top_on_the_structures_mesh": 0.0, "parting_C2–O4_Å": 1.97, "bonded": "O to 1 Rh (×2); C to 1 Rh"}, "after": {"eV_against_the_top_on_the_structures_mesh": -0.23, "parting_C2–O4_Å": 3.26, "bonded": "O to 1 Rh (×2); C to 1 Rh"}}, "at_the_top": {"bonds_to_the_slab_Å": {"O1–Rh(s)": [2.12], "C2–Rh(s)": [1.99], "O4–Rh(s)": [2.09]}, "own_bonds_Å": {"O1–C2": 1.27, "C2–H3": 1.11, "O4–H5": 0.98}, "bader_charge_e": -0.65, "bader_charges_e": {"O1": -1.07, "C2": 0.78, "H3": 0.06, "O4": -0.94, "H5": 0.53}, "work_function_eV": {"the_layer_alone": 3.95, "with_it": 4.01}, "wavenumbers_cm-1": "265i 113 148 185 322 372 383 513 668 754 871 1152 1333 2861 3576", "to_the_nearest_spectators_Å": ["O4–H(l) 2.41", "H3–H(l) 2.41", "H5–H(l) 4.06"], "structure_Å": "O1 0.00 0.00 1.98; C2 -0.67 1.05 1.75; H3 -1.00 1.67 2.61; O4 -2.49 0.42 1.36; H5 -2.42 -0.50 1.69; Rh(s) 0.29 -0.66 -0.02; Rh(s) -0.34 1.96 0.01; Rh(s) -2.21 0.26 -0.70; H(l) -4.60 1.06 2.35; H(l) -2.41 3.53 2.02; H(l) -3.80 -4.18 2.73"}}, "notes": ["Some of the clean face's values are from a cell of another width."], "doubts": ["The barrier to getting through the layer from the gas has no estimate here, and may be what limits this step."], "run_times": ["a search for a fragment's layers with the learned potential PET-MAD (280 atoms): 9,642 s on 16 vCPUs (AMD EPYC).", "anneals by molecular dynamics, and relaxations with a learned potential, and not DFT (168 atoms): 119 s on one shared H100.", "relaxations with a learned potential, and not DFT (168 atoms): 2 s on one shared H100.", "rev-vdW-DF2 relaxation of a slab in our DFT code, 4 runs (168 atoms): 383 to 603 s each on 16 vCPUs (AMD EPYC).", "rev-vdW-DF2 single point on a slab in our DFT code, with a search for lower electronic states, 4 runs (168 to 173 atoms): 90 to 859 s each on 16 vCPUs (AMD EPYC).", "a search for a fragment's poses with the learned potential PET-MAD (125 atoms): 779 s on 16 vCPUs (AMD EPYC).", "a search for a step's saddles with the learned potential PET-MAD, 2 runs (125 to 173 atoms): 1,231 to 2,944 s each on 16 vCPUs (AMD EPYC, Intel Xeon).", "a search for a fragment's poses among spectators with the learned potential PET-MAD (173 atoms): 971 s on 16 vCPUs (AMD EPYC).", "rev-vdW-DF2 search for a saddle and its ends in our DFT code, with the learned potential PET-MAD choosing the steps (173 atoms): 7,437 s on 16 vCPUs (Intel Xeon).", "r²SCAN+rVV10 single point on a slab in our DFT code, with a search for lower electronic states, 2 runs (168 to 173 atoms): 410 to 658 s each on 16 vCPUs (Intel Xeon).", "optB88-vdW single point on a slab in our DFT code, with a search for lower electronic states, 2 runs (168 to 173 atoms): 82 to 128 s each on 16 vCPUs (AMD EPYC, Intel Xeon).", "RPBE single point on a slab in our DFT code, with a search for lower electronic states, 2 runs (168 to 173 atoms): 104 to 163 s each on 16 vCPUs (Intel Xeon).", "rev-vdW-DF2 force constants of an adsorbate by finite differences in our DFT code (173 atoms): 1,687 s on 16 vCPUs (AMD EPYC)."]}